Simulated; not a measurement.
{"formula": "Nb3CrFe8", "space_group": "R3m", "property": "magnetic ground state among collinear orders", "method": {"name": "r²SCAN", "program": "dft", "known_error": "On metals of V to Ni other than oxides and halides in our tests, it told rightly whether a magnet has a net moment or is an antiferromagnet in 82 of 96, made strong magnets' net moments 14% too large on average, and gave moments to 13 of 22 that have no magnetic order. Its competing phases and elements may have used any of our builds. Put on one zero, their energies agreed within 0.13 meV per atom in nine of ten, but about one magnetic run in fifty ended in another state."}, "notes": ["The moments are spins alone, and a site's is that within a sphere whose radius is about 0.4 of its atom's shortest bond.", "A label such as Nb1 counts that element's sites, in the structure's order.", "The polarisation is averaged over about 0.1 eV.", "Moments that are too large can reverse the polarisation's sign, as they do in iron.", "r²SCAN puts the magnetic metals Cr, Fe and Co too low in energy beside many of their compounds, so one that has been made can seem unstable, most of all where that element is among its competing phases.", "In our tests r²SCAN made most magnetic metals' net moments too large, a few by over half. A weak moment can be several times too large, and even a large one may not be real."], "caution": "Some of these results are doubtful; see the notes after them.", "values": {"magnetic_order": "ferrimagnetic", "kind_of_order_is_decided_in_this_method": true, "net_moment_μB_per_formula_unit": 19.42, "magnetisation_T": 1.41, "site_moments_μB": {"Nb1": -0.69, "Nb2": -0.57, "Nb3": -0.58, "Cr": 2.99, "Fe1": 2.55, "Fe2": 2.55, "Fe3": 2.46, "Fe4": 2.44}, "spin_polarisation_at_fermi_level_percent": 18, "list_of_orders": [{"order": "parallel spins on Cr, Fe1, Fe2, Fe3 and Fe4 with Nb1, Nb2 and Nb3 opposed", "energy_meV_per_magnetic_atom": 0}, {"order": "spins opposed in none of the Fe1–Fe4 pairs at 2.42 Å, none of the Fe2–Fe3 pairs at 2.42 Å, none of the Fe1–Fe3 pairs at 2.42 Å, all of the Fe2–Fe4 pairs at 2.43 Å and none of the Cr–Fe3 pairs at 2.83 Å", "energy_meV_per_magnetic_atom": 27}, {"order": "spins opposed in none of the Fe1–Fe4 pairs at 2.42 Å, all of the Fe2–Fe3 pairs at 2.42 Å, none of the Fe1–Fe3 pairs at 2.42 Å, none of the Fe2–Fe4 pairs at 2.43 Å and none of the Cr–Fe3 pairs at 2.83 Å", "energy_meV_per_magnetic_atom": 27}, {"order": "Cr opposed to Fe (spins opposed in none of the Fe1–Fe4 pairs at 2.42 Å, none of the Fe2–Fe3 pairs at 2.42 Å, none of the Fe1–Fe3 pairs at 2.42 Å, none of the Fe2–Fe4 pairs at 2.43 Å and all of the Cr–Fe3 pairs at 2.83 Å)", "energy_meV_per_magnetic_atom": 49}]}, "structure": {"cell": {"a": 4.841, "c": 23.768}, "sites": [["Nb", "3a", 0, 0, 0], ["Nb", "3a", 0, 0, 0.1283], ["Nb", "3a", 0, 0, 0.509], ["Cr", "3a", 0, 0, 0.6294], ["Fe", "3a", 0, 0, 0.3162], ["Fe", "3a", 0, 0, 0.8159], ["Fe", "9b", 0.1668, 0.8332, 0.3994], ["Fe", "9b", 0.1671, 0.8329, 0.8996]], "relaxed_in": "r²SCAN", "starting_structure": "a calculated one from the Alexandria database"}, "ground_state": {"method": "r²SCAN", "program": "dft", "energy_above_hull_meV_per_atom": 41}, "notes_on_the_results": {"notes": ["By their coarse meshes of k-points, the list's energies can be several meV off.", "This is the lowest state found from 36 collinear starts. The list's distances and energies, per Cr or Fe atom, are from rougher runs with fewer k-points, on the structure relaxed from parallel spins. With the two compared states relaxed and with the full k-points, the best other state whose large spins aren't parallel (spins opposed in none of the Fe1–Fe4 pairs at 2.42 Å, all of Fe2–Fe3 at 2.42 Å, none of Fe1–Fe3 at 2.42 Å, none of Fe2–Fe4 at 2.43 Å and none of Cr–Fe3 at 2.83 Å) lies 24 meV per Cr or Fe atom higher. The list leaves out further states, from +37 up."]}}